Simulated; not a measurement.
{"formula": "BaCaTe2", "space_group": "R-3m", "property": "Seebeck coefficient against doping and temperature", "of": {"carriers": "electrons"}, "method": {"name": "Boltzmann equation at a constant relaxation time, on HSE06's bands with spin–orbit coupling, as our own script fitted them to its levels and r²SCAN's", "program": "The DFT code and BoltzTraP2 26.3.1", "known_error": "In our only tests with gaps over 1 eV in r²SCAN, on three oxides and TiCoSb, whose gaps reach 2.2 eV, it fell short of all 14 measured coefficients, typically by a third."}, "notes": ["Each mass is that of one parabolic band with as many electrons and the same conductivity or Seebeck coefficient.", "The values without an axis are for grains of all orientations side by side.", "While one sign of carrier conducts, the coefficient depends on how the relaxation time changes with energy, and not on its length. The second set of values has scattering in proportion to the density of states, which in doped crystals missed measurements by more, nearly always falling short, and sometimes had the wrong sign.", "The highest power factor is sought among the dopings of 10¹⁷ to 10²¹ per cm³ that give the coefficient the carriers' own sign, and leave the Fermi level within 0.5 eV of the gap.", "Doping only moves the Fermi level in the static crystal's bands, which is crude at 10²¹ per cm³. Phonon drag and polarons are left out, and whether the crystal can be so doped or so heated isn't calculated.", "The remaining notes are on the crystal's structure and ground state.", "The gap in r²SCAN+rVV10 is typically 20 to 30% too narrow, by our tests.", "With spin–orbit coupling a gap in r²SCAN+rVV10 is usually too narrow, so it needn't be nearer the real one than the gap without."], "structure": {"cell": {"a": 4.718, "c": 23.214}, "sites": [["Ba", "3a", 0, 0, 0], ["Ca", "3b", 0, 0, 0.5], ["Te", "6c", 0, 0, 0.2415]], "relaxed_in": "r²SCAN+rVV10", "starting_structure": "a calculated one from the Alexandria database"}, "values": {"net_doping_per_cm3": [1e+18, 1e+19, 1e+20, 1e+21], "seebeck_coefficient_microvolt_per_K": {"300 K": [-482, -287, -116, -28], "600 K": [-573, -376, -188, -57], "900 K": [-627, -429, -236, -83]}, "seebeck_coefficient_with_scattering_by_density_of_states_microvolt_per_K": {"300 K": [-437, -244, -83, -15], "600 K": [-526, -329, -146, -32], "900 K": [-578, -380, -190, -50]}, "seebeck_coefficient_by_axis_microvolt_per_K": {"a": {"300 K": [-482, -287, -116, -29], "600 K": [-573, -376, -188, -57], "900 K": [-627, -429, -237, -84]}, "c": {"300 K": [-482, -287, -115, -28], "600 K": [-572, -375, -188, -56], "900 K": [-626, -428, -235, -82]}}, "conductivity_over_relaxation_time_1e18_per_ohm_m_s": {"300 K": [0.077, 0.77, 7.5, 67], "600 K": [0.075, 0.75, 7.4, 66], "900 K": [0.073, 0.73, 7.2, 66]}, "conductivity_over_relaxation_time_by_axis_1e18_per_ohm_m_s": {"a": {"300 K": [0.076, 0.76, 7.5, 67], "600 K": [0.074, 0.74, 7.3, 66], "900 K": [0.072, 0.72, 7.1, 66]}, "c": {"300 K": [0.079, 0.79, 7.7, 67], "600 K": [0.076, 0.76, 7.5, 66], "900 K": [0.074, 0.74, 7.3, 66]}}, "undoped_seebeck_coefficient_microvolt_per_K": {"900 K": -293}, "undoped_seebeck_coefficient_with_scattering_by_density_of_states_microvolt_per_K": {"900 K": -71}, "undoped_seebeck_coefficient_by_axis_microvolt_per_K": {"a": {"900 K": -298}, "c": {"900 K": -283}}, "undoped_conductivity_over_relaxation_time_1e18_per_ohm_m_s": {"900 K": 6e-05}, "undoped_conductivity_over_relaxation_time_by_axis_1e18_per_ohm_m_s": {"a": {"900 K": 6e-05}, "c": {"900 K": 6.2e-05}}, "undoped_carriers_of_each_sign_per_cm3": {"900 K": 510000000000000.0}, "fermi_level_above_the_conduction_band_bottom_eV": {"300 K": [-0.08, -0.02, 0.08, 0.37], "600 K": [-0.22, -0.09, 0.05, 0.36], "900 K": [-0.37, -0.19, 0.01, 0.35]}, "conductivity_mass_in_electron_masses": {"300 K": [0.36, 0.37, 0.37, 0.42], "600 K": [0.38, 0.38, 0.38, 0.42], "900 K": [0.39, 0.39, 0.39, 0.43]}, "seebeck_mass_in_electron_masses": {"300 K": [0.92, 0.92, 0.93, 0.95], "600 K": [0.93, 0.93, 0.93, 0.96], "900 K": [0.94, 0.94, 0.94, 0.97]}, "highest_power_factor_over_relaxation_time_1e10_W_per_m_K2_s": {"300 K": 10, "600 K": 28, "900 K": 50}, "doping_at_that_power_factor_per_cm3": {"300 K": 8e+19, "600 K": 2e+20, "900 K": 4e+20}, "seebeck_coefficient_at_that_power_factor_microvolt_per_K": {"300 K": -130, "600 K": -134, "900 K": -137}, "gap_of_these_bands_eV": 1.88}, "ground_state": {"method": "r²SCAN+rVV10", "program": "dft", "energy_above_hull_meV_per_atom": 25, "magnetic_order": "none"}, "notes_on_the_results": {"notes": ["The bands are r²SCAN's, corrected by a fit to HSE06's own levels at 56 k-points. Near the edges the fit misses a point that is left out of it by about 2 meV, on average.", "The bands have a gap of 1.88 eV, against a gap of 1.57 eV in r²SCAN with spin–orbit coupling.", "Within 0.3 eV of their bottom, the conduction bands have minima at the zone-boundary point k = (0, 0.5, 1) (3 valleys). Here k is in the reciprocal axes of the conventional cell. Valleys with a barrier of under 15 meV between them count as one. Where two bands cross, the interpolation can make the crossing look like a valley.", "The sums count the calculated bands' states within 1.2 eV of the band edges, with BoltzTraP2's limit on the Fermi function's argument (fd._FD_XMAX) set to 60. For the second set, our script finds the mean squared velocity at each energy in bins of 0.005 meV, on up to eight randomly shifted k-meshes.", "BoltzTraP2 interpolated the bands from 196 k-points that symmetry leaves distinct, and misses further points near the edges by about 1 meV. As a check, the sums were repeated with those further points in the interpolation, with other random shifts. That changes the given tables of Seebeck coefficients and conductivities by 5% or less, with a coefficient's size taken as at least 86 μV/K and at most 500.", "The undoped values hang on the gap, and the coefficient above all on the assumption that electrons and holes have the same relaxation time. At 900 K they hold only for a perfect crystal, since a real one's defects can outnumber so few carriers. At 300 and 600 K so few carriers cross the gap that they aren't given."]}, "run_times": {"this_property": ["r²SCAN single point, 2 runs (4 atoms): 5 s (64 k-points) and 7 s (256 k-points) on 4 vCPUs (AMD EPYC).", "r²SCAN single point with band energies, 2 runs (4 atoms, 64 k-points): 5 s (bands at 9 k-points) and 10 s (bands at 48 k-points) on 4 vCPUs (AMD EPYC).", "r²SCAN+SOC single point with band energies, 3 runs (4 atoms, 64 k-points): from 11 s (bands at 8 k-points) to 19 s (bands at 35 k-points) on 4 vCPUs (Intel Xeon), summing to 44 s.", "r²SCAN+SOC single point with band energies, 2 runs (4 atoms, 64 k-points): 10 s (bands at 102 k-points) and 11 s (bands at 99 k-points) on 16 vCPUs (AMD EPYC).", "Gaussian-process model of a hybrid's correction to the bands, 3 runs: 1 to 2 s each on 4 vCPUs (AMD EPYC), summing to 4 s.", "HSE06+SOC single point with band energies, 2 runs (4 atoms, 32 k-points, light settings): 42 s (bands at 20 k-points) and 57 s (bands at 28 k-points) on 16 vCPUs (AMD EPYC).", "BoltzTraP2, band interpolation and Boltzmann transport, 2 runs (4 atoms, 4 bands): 12 s (236 irreducible k-points) and 13 s (196 irreducible k-points) on 4 vCPUs (Intel Xeon).", "BoltzTraP2, band interpolation and search for valleys (4 atoms, 4 bands, 196 irreducible k-points): 3 s on 4 vCPUs (AMD EPYC).", "Together these used 39 vCPU-minutes."]}}